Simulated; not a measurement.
{"formula": "NiCr2O6", "space_group": "P-1", "property": "Bader charges", "method": {"name": "r²SCAN+U (U = 2.4 eV on Ni and 1 eV on Cr), with Bader's analysis of the density", "program": "our DFT code", "known_error": "In our tests on over 100 crystals, our DFT code's and VASP's mean charges of an element differed by 0.01 e in the median, and by about 0.3 e at most, in perchlorates, where our DFT code's match a calculation with all the electrons."}, "notes": ["Sites are numbered by element in the order of the structure's list, and are given only where an element's atoms differ by 0.05 e or more.", "A Bader charge is not an oxidation state: in a salt it's usually smaller, and in an alloy it also counts how the atoms share the space.", "Our own script averages the atoms' charges, and gives any maximum of the density on a bond between two like atoms of a non-metal or metalloid to those atoms.", "The remaining notes are on the crystal's structure and ground state.", "In our tests on oxides, the gap in r²SCAN with a U missed measured ones by 0.5 eV on average, and was about as often too wide as too narrow.", "r²SCAN+U can choose the wrong magnetic order, or give one to a crystal that really has none."], "structure": {"cell": {"a": 5.022, "b": 7.146, "c": 9.088, "alpha": 102.76, "beta": 90.58, "gamma": 98.18}, "sites": [["Ni", "1a", 0, 0, 0], ["Ni", "2i", 0.0502, 0.9748, 0.6603], ["Cr", "2i", 0.153, 0.432, 0.2378], ["Cr", "2i", 0.4791, 0.294, 0.5215], ["Cr", "2i", 0.5015, 0.2907, 0.9088], ["O", "2i", 0.1215, 0.1799, 0.1997], ["O", "2i", 0.172, 0.1529, 0.5297], ["O", "2i", 0.1383, 0.5137, 0.7582], ["O", "2i", 0.204, 0.1367, 0.8534], ["O", "2i", 0.3054, 0.4533, 0.4256], ["O", "2i", 0.3205, 0.4438, 0.0623], ["O", "2i", 0.3039, 0.8281, 0.0238], ["O", "2i", 0.3551, 0.8311, 0.6002], ["O", "2i", 0.3872, 0.7015, 0.2857]], "relaxed_in": "r²SCAN+U (U = 2.4 eV on Ni and 1 eV on Cr)", "starting_structure": "a guess, made by putting other elements into another crystal's structure, and relaxing or resizing it with learned potentials"}, "values": {"mean_charges_e": {"Ni": 1.41, "Cr": 2.14, "O": -0.95}, "charges_of_unlike_sites_e": {"O1": -1.04, "O2": -1.03, "O3": -0.72, "O4": -1.02, "O5": -1.05, "O6": -1.05, "O7": -0.77, "O8": -0.79, "O9": -1.07}, "mean_basin_volumes_Å3": {"Ni": 9.6, "Cr": 7.0, "O": 13.5}}, "ground_state": {"method": "r²SCAN+U", "program": "our DFT code", "energy_above_hull_meV_per_atom": 108, "magnetic_order": "antiferromagnetic"}, "run_times": {"this_property": ["Our DFT code, r²SCAN+U single point with Bader charges (54 atoms, 80 k-points, spin-polarised): 7.5 min on 16 vCPUs (AMD EPYC)."]}}